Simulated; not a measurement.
{"material": "amorphous P₀.₆Si₀.₄O₁.₆₇N₀.₄₂ on Si", "family": "amorphous insulators on silicon, germanium and other cubic channels", "design": {"channel": "Si", "host": "P", "guest": "Si", "share": 0.4, "nitrogen": 0.2}, "what": "one cell of amorphous P₀.₆Si₀.₄O₁.₆₇N₀.₄₂", "formula": "N16O61P22Si15", "method": "Quenched from the melt with the learned potential PET-MAD, which also gave the vibrations, and relaxed with its cell in r²SCAN (our DFT code). The gap with vibrations is from one snapshot, so its difference from the gap at rest is noisy. A gap is at Γ. It passes over one filled level for every 20 anions, and up to as many empty ones that are spread over fewer than ten atoms. The optical permittivity is from r²SCAN in VASP.", "check_against_measurements": {"summary": "This method failed its check, against internal photoemission from one group on 12 channels and photoemission from seven groups on silicon. Between channels, a change in the insulator's conduction edge over the channel's valence edge was 0.68 eV off (root mean square), where 0.5 was allowed and predicting no change gives 0.70. A change of insulator was 0.69 eV off for electrons, against 0.64, and 0.87 for holes, against 0.92. Without silica, both were about twice as far off as predicting no change. Against internal photoemission, the conduction edges of insulators other than silica lay 0.5 eV too low on silicon, on average, and 0.5 eV too high on germanium. Barriers for holes were 0.7 eV too high on average, and Al₂O₃'s and HfO₂'s on silicon 0.9 to 2.3 eV too high. Nine of the alloy channels weren't compared, SiGe among them. The channel's gap, which the barrier for electrons subtracts, is unchecked, as are the density, the permittivity and the bonds.", "properties": {}}, "caveats": ["By our own rule, a cell is partly crystallised if its cations' strongest Bragg peak is over half a perfect crystal's. Glassy ones have 0.15 to 0.4 of it, and some lie between.", "The hybrid's gaps of these glasses can miss those of real films by about 2 eV either way. Silica's is 9.9 eV against a measured 8.9 (Afanas'ev and Stesmans, 2000)."], "quench_ps": 14.4, "partly_crystallised": false, "density_g_cm3": 1.994, "optical_permittivity_zz": 2.158, "gap_ev": {"r2scan": 5.05, "hse06": 5.893, "dielectric_dependent_pbe0": 8.776, "dielectric_dependent_pbe0_with_vibrations": 8.146}, "cations": {"P": {"anions_around": 3.864, "median_bond_angstrom": 1.555}, "Si": {"anions_around": 4.067, "median_bond_angstrom": 1.636}}, "largest_force_left_ev_angstrom": 0.033, "structure_from_learned_potential": {"lattice_angstrom": [[12.304, 0.0, 0.0], [0.0, 12.304, 0.0], [0.0, 0.0, 12.304]], "sites_fractional": [["O", 0.6426, 0.2411, 0.6049], ["P", 0.7412, 0.8953, 0.9335], ["P", 0.4609, 0.1347, 0.9948], ["P", 0.0249, 0.2913, 0.5336], ["Si", 0.9768, 0.9199, 0.4881], ["O", 0.0493, 0.309, 0.4087], ["O", 0.9697, 0.1795, 0.5449], ["N", 0.8664, 0.746, 0.679], ["Si", 0.7415, 0.4668, 0.9794], ["O", 0.3098, 0.8874, 0.8702], ["O", 0.2713, 0.1922, 0.786], ["O", 0.3792, 0.5129, 0.7079], ["P", 0.3089, 0.594, 0.0601], ["O", 0.0835, 0.9517, 0.4035], ["O", 0.6798, 0.8873, 0.0443], ["O", 0.0694, 0.7013, 0.6095], ["O", 0.523, 0.3924, 0.584], ["O", 0.8426, 0.9707, 0.9636], ["O", 0.7311, 0.3203, 0.2603], ["P", 0.4233, 0.9203, 0.8775], ["O", 0.3425, 0.3265, 0.6268], ["Si", 0.7518, 0.7626, 0.7392], ["P", 0.7126, 0.4254, 0.3338], ["P", 0.1679, 0.4178, 0.1556], ["O", 0.5665, 0.7045, 0.0787], ["O", 0.2275, 0.4756, 0.5574], ["O", 0.176, 0.0254, 0.7421], ["N", 0.5295, 0.8774, 0.2041], ["O", 0.9349, 0.151, 0.9952], ["P", 0.1617, 0.7392, 0.68], ["O", 0.2018, 0.0326, 0.5469], ["Si", 0.9817, 0.4698, 1.0], ["Si", 0.684, 0.223, 0.9296], ["O", 0.163, 0.1371, 0.3709], ["O", 0.2626, 0.3179, 0.4351], ["N", 0.6391, 0.3467, 0.4214], ["N", 0.2935, 0.9695, 0.3704], ["Si", 0.6314, 0.5642, 0.796], ["O", 0.4333, 0.5516, 0.0354], ["Si", 0.456, 0.4051, 0.701], ["O", 0.2567, 0.6033, 0.9423], ["P", 0.1874, 0.021, 0.4143], ["N", 0.3461, 0.2165, 0.9803], ["P", 0.3236, 0.2866, 0.8631], ["Si", 0.2606, 0.5409, 0.6673], ["N", 0.1352, 0.29, 0.5989], ["O", 0.8791, 0.0014, 0.4621], ["O", 0.7363, 0.135, 0.0154], ["N", 0.4979, 0.9144, 0.4099], ["Si", 0.1657, 0.2701, 0.3555], ["P", 0.5012, 0.8264, 0.3138], ["O", 0.2447, 0.1019, 0.1356], ["O", 0.1664, 0.5262, 0.7578], ["O", 0.861, 0.0472, 0.1577], ["O", 0.8254, 0.448, 0.3922], ["O", 0.6704, 0.981, 0.8614], ["P", 0.2431, 0.3462, 0.5584], ["O", 0.6074, 0.0643, 0.6908], ["O", 0.6039, 0.1567, 0.3116], ["O", 0.794, 0.1109, 0.6292], ["O", 0.9069, 0.5857, 0.5284], ["O", 0.6841, 0.8743, 0.6861], ["O", 0.4756, 0.0881, 0.1016], ["N", 0.7348, 0.4402, 0.5932], ["O", 0.1989, 0.0736, 0.9328], ["O", 0.8586, 0.4989, 0.0329], ["O", 0.552, 0.2112, 0.9513], ["O", 0.2478, 0.3753, 0.8845], ["P", 0.1367, 0.9679, 0.6368], ["Si", 0.1498, 0.6002, 0.8649], ["P", 0.6963, 0.1614, 0.6901], ["N", 0.7196, 0.2097, 0.8013], ["O", 0.9468, 0.7936, 0.4717], ["N", 0.4947, 0.9014, 0.7709], ["O", 0.2033, 0.8562, 0.6552], ["O", 0.2625, 0.6728, 0.6455], ["O", 0.6623, 0.6622, 0.7177], ["P", 0.1662, 0.1256, 0.8182], ["Si", 0.8477, 0.4688, 0.5228], ["P", 0.6429, 0.3635, 0.5538], ["Si", 0.5591, 0.841, 0.0815], ["O", 0.4396, 0.0516, 0.8986], ["N", 0.0179, 0.9476, 0.6164], ["O", 0.1329, 0.2382, 0.0222], ["O", 0.1385, 0.723, 0.8034], ["N", 0.759, 0.7881, 0.8751], ["N", 0.0574, 0.1849, 0.8177], ["O", 0.4799, 0.8692, 0.9804], ["O", 0.4205, 0.1009, 0.4866], ["O", 0.307, 0.6947, 0.1209], ["O", 0.7226, 0.3389, 0.9788], ["P", 0.5476, 0.6026, 0.0136], ["P", 0.2305, 0.1547, 0.032], ["P", 0.8441, 0.0758, 0.045], ["Si", 0.0223, 0.2318, 0.9391], ["N", 0.2636, 0.4851, 0.1178], ["O", 0.6649, 0.5212, 0.2843], ["O", 0.5532, 0.6254, 0.8919], ["O", 0.7384, 0.5215, 0.8612], ["N", 0.7903, 0.1966, 0.4189], ["N", 0.1739, 0.3241, 0.2337], ["O", 0.6344, 0.5182, 0.0457], ["P", 0.6084, 0.9492, 0.7502], ["P", 0.6881, 0.2286, 0.3528], ["O", 0.9795, 0.3555, 0.9371], ["O", 0.4834, 0.7128, 0.3425], ["P", 0.4093, 0.0025, 0.4211], ["O", 0.053, 0.4487, 0.1142], ["Si", 0.9317, 0.7074, 0.5746], ["Si", 0.8509, 0.122, 0.506], ["O", 0.4305, 0.3146, 0.8042], ["O", 0.5629, 0.4589, 0.7647], ["O", 0.0434, 0.5651, 0.9325], ["O", 0.9458, 0.3828, 0.5648]]}, "structure_after_r2scan": {"lattice_angstrom": [[12.125, -0.428, -0.311], [-0.428, 12.365, 0.534], [-0.311, 0.534, 12.836]], "sites_fractional": [["O", 0.6281, 0.2424, 0.6072], ["P", 0.7502, 0.8881, 0.934], ["P", 0.4771, 0.1099, 0.9762], ["P", 0.0126, 0.3151, 0.5172], ["Si", 0.9628, 0.9445, 0.4998], ["O", 0.0494, 0.3263, 0.4], ["O", 0.9466, 0.2057, 0.5318], ["N", 0.8674, 0.7571, 0.6833], ["Si", 0.752, 0.4571, 0.9674], ["O", 0.3085, 0.8572, 0.8651], ["O", 0.2684, 0.1923, 0.7926], ["O", 0.39, 0.5294, 0.7024], ["P", 0.3327, 0.5826, 0.044], ["O", 0.0725, 0.9824, 0.4227], ["O", 0.6901, 0.8664, 0.0381], ["O", 0.0613, 0.7094, 0.6124], ["O", 0.5151, 0.3953, 0.5942], ["O", 0.853, 0.9663, 0.9682], ["O", 0.6884, 0.3486, 0.2741], ["P", 0.4239, 0.8977, 0.8755], ["O", 0.3267, 0.3474, 0.6417], ["Si", 0.758, 0.7754, 0.7433], ["P", 0.6728, 0.4485, 0.3413], ["P", 0.1798, 0.4126, 0.1598], ["O", 0.5877, 0.6807, 0.0722], ["O", 0.2252, 0.5022, 0.562], ["O", 0.1702, 0.0243, 0.7537], ["N", 0.5408, 0.8417, 0.1914], ["O", 0.9612, 0.129, 0.0249], ["P", 0.1563, 0.7424, 0.6848], ["O", 0.2081, 0.0429, 0.5654], ["Si", 0.9969, 0.4448, 0.0005], ["Si", 0.6992, 0.2147, 0.9087], ["O", 0.1765, 0.1614, 0.4006], ["O", 0.2613, 0.3533, 0.4511], ["N", 0.6126, 0.3592, 0.4327], ["N", 0.2818, 0.9882, 0.3898], ["Si", 0.6367, 0.5719, 0.7974], ["O", 0.4494, 0.5268, 0.0299], ["Si", 0.4541, 0.416, 0.7026], ["O", 0.2815, 0.5963, 0.9281], ["P", 0.1875, 0.0408, 0.4389], ["N", 0.3682, 0.195, 0.9723], ["P", 0.3338, 0.2794, 0.8656], ["Si", 0.2668, 0.5569, 0.6695], ["N", 0.1184, 0.3132, 0.5934], ["O", 0.8646, 0.0221, 0.4669], ["O", 0.7583, 0.1327, 0.9978], ["N", 0.482, 0.9281, 0.3547], ["Si", 0.1723, 0.2915, 0.3709], ["P", 0.4662, 0.8287, 0.2841], ["O", 0.2755, 0.0696, 0.1295], ["O", 0.1794, 0.5207, 0.7594], ["O", 0.8406, 0.0227, 0.1567], ["O", 0.7908, 0.4847, 0.3904], ["O", 0.6769, 0.9753, 0.8644], ["P", 0.2323, 0.3742, 0.5652], ["O", 0.6021, 0.0653, 0.7014], ["O", 0.548, 0.1852, 0.3251], ["O", 0.7809, 0.1175, 0.6217], ["O", 0.8876, 0.6077, 0.5315], ["O", 0.6885, 0.8881, 0.6944], ["O", 0.5082, 0.0617, 0.0791], ["N", 0.7325, 0.4397, 0.5922], ["O", 0.208, 0.0553, 0.9373], ["O", 0.8744, 0.4753, 0.0221], ["O", 0.5654, 0.1847, 0.9172], ["O", 0.2652, 0.3639, 0.8928], ["P", 0.1321, 0.9765, 0.6489], ["Si", 0.1651, 0.5863, 0.8608], ["P", 0.6948, 0.1641, 0.6866], ["N", 0.7382, 0.2104, 0.7882], ["O", 0.9318, 0.8185, 0.4832], ["N", 0.4968, 0.8882, 0.777], ["O", 0.1931, 0.865, 0.6689], ["O", 0.2598, 0.6896, 0.6517], ["O", 0.6601, 0.6773, 0.7215], ["P", 0.1658, 0.1154, 0.8293], ["Si", 0.833, 0.4883, 0.5146], ["P", 0.6299, 0.3676, 0.5592], ["Si", 0.5674, 0.8139, 0.0755], ["O", 0.4327, 0.0282, 0.8929], ["N", 0.0102, 0.9664, 0.622], ["O", 0.1613, 0.2143, 0.0263], ["O", 0.1363, 0.7081, 0.8013], ["N", 0.7722, 0.7922, 0.8737], ["N", 0.0572, 0.1684, 0.8363], ["O", 0.4852, 0.8463, 0.9763], ["O", 0.4534, 0.0441, 0.513], ["O", 0.35, 0.684, 0.0928], ["O", 0.7221, 0.3321, 0.955], ["P", 0.5658, 0.584, 0.0091], ["P", 0.2536, 0.1304, 0.0309], ["P", 0.8504, 0.0614, 0.0481], ["Si", 0.0408, 0.2115, 0.953], ["N", 0.2655, 0.483, 0.1025], ["O", 0.614, 0.538, 0.2898], ["O", 0.5645, 0.6171, 0.8921], ["O", 0.7488, 0.5316, 0.8593], ["N", 0.7512, 0.2033, 0.4165], ["N", 0.1968, 0.3277, 0.2485], ["O", 0.6539, 0.5011, 0.0384], ["P", 0.6107, 0.9469, 0.757], ["P", 0.6458, 0.2487, 0.3623], ["O", 0.9968, 0.3318, 0.9489], ["O", 0.3943, 0.735, 0.3208], ["P", 0.4106, 0.9903, 0.4211], ["O", 0.0587, 0.4254, 0.1187], ["Si", 0.9203, 0.7231, 0.5807], ["Si", 0.827, 0.1364, 0.5005], ["O", 0.4358, 0.3172, 0.803], ["O", 0.5695, 0.4664, 0.7617], ["O", 0.0651, 0.54, 0.932], ["O", 0.941, 0.4099, 0.5283]]}, "run_times": ["r²SCAN and HSE06 on the channel's crystal in our DFT code (8 atoms): 26 s on 16 vCPUs (Intel Xeon).", "melt, quench and vibrations of the glass with PET-MAD, 6 runs (114 atoms): 2,068 to 2,422 s each on 4 vCPUs (AMD EPYC).", "r²SCAN relaxation of the glass in our DFT code, 4 runs (114 atoms): 486 to 1,021 s each on 16 vCPUs (AMD EPYC, Intel Xeon).", "levels of the glass in our DFT code, once with HSE06 and twice with dielectric-dependent PBE0, 4 runs (114 atoms): 433 to 533 s each on 16 vCPUs (Intel Xeon).", "r²SCAN relaxation of the glass in our DFT code, with no result, 2 runs: 834 to 1,367 s each on 16 vCPUs (AMD EPYC, Intel Xeon).", "melt and quench of the insulator on the channel with PET-MAD, 10 runs (226 atoms): 649 to 1,453 s each on 16 vCPUs (AMD EPYC, Intel Xeon).", "r²SCAN relaxation of the stack in our DFT code, 10 runs (226 atoms): 111 to 513 s each on 16 vCPUs (AMD EPYC, Intel Xeon)."]}